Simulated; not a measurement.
{"formula": "CoHf3S6", "space_group": "R-3", "property": "electric field gradients and quadrupole couplings", "method": {"name": "r²SCAN", "program": "dft", "known_error": "In our tests on 74 crystals, none a known magnet or with a U, 83 quadrupole couplings lay typically 10% from the measured ones, but small ones can be far off, and in four salts with nearly degenerate d orbitals Fe's Mössbauer splittings were mostly 1.6 to 3 times too large."}, "notes": ["The gradients are for atoms at rest. Vzz is the tensor's principal value of largest size. A coupling is the size of eQVzz/h, for the isotope's tabulated quadrupole moment Q (Stone, IAEA, INDC(NDS)-0833, 2021). A site's number counts its element's sites in the structure's order.", "Spin–orbit coupling is left out, which can move the gradients at and beside Hf. In our tests it moved some heavy elements' by next to nothing, and Bi's in Bi₂Se₃ by over half.", "The gradients are those of the magnetic state, whose order, uneven filling of the orbitals or slight distortion can give a site a gradient or an asymmetry that the structure's symmetry forbids. Where it makes a site's atoms differ, the largest is given. An NQR line leaves out the hyperfine field of that order, which would split it.", "The remaining notes are on the crystal's structure and ground state.", "Without a U, r²SCAN can turn an insulating sulfide or selenide with moments into a metal, as r²SCAN did GaV₄S₈ in our tests, though most such metals had no gap in HSE06 either.", "r²SCAN can give a metal moments that are too large, or that the real one lacks, and can choose the wrong order.", "r²SCAN puts the magnetic metals Cr, Fe and Co too low in energy beside many of their compounds, so this crystal's energy above the hull may be too high."], "caution": "Some of these results are doubtful; see the notes after them.", "structure": {"cell": {"a": 6.207, "c": 17.445}, "sites": [["Co", "3a", 0, 0, 0], ["Hf", "3b", 0, 0, 0.5], ["Hf", "6c", 0, 0, 0.1701], ["S", "18f", 0.0035, 0.3295, 0.081]], "relaxed_in": "r²SCAN", "starting_structure": "a calculated one from the Materials Project"}, "values": {"sites": {"Co": {"Vzz_1e21_V_per_m2": 1.36, "asymmetry": 0.0, "Vzz_axis": "along c", "isotope": "59Co", "quadrupole_coupling_size_MHz": 13.8, "highest_NQR_line_MHz": 2.95}, "Hf1": {"Vzz_1e21_V_per_m2": -5.5, "asymmetry": 0.0, "isotope": "177Hf", "quadrupole_coupling_size_MHz": 448, "highest_NQR_line_MHz": 96.0}, "Hf2": {"Vzz_1e21_V_per_m2": -7.97, "asymmetry": 0.0, "isotope": "177Hf", "quadrupole_coupling_size_MHz": 649, "highest_NQR_line_MHz": 139}, "S": {"Vzz_1e21_V_per_m2": 2.9, "asymmetry": 0.39, "isotope": "33S", "quadrupole_coupling_size_MHz": 4.86, "highest_NQR_line_MHz": 2.49}}}, "ground_state": {"method": "r²SCAN", "program": "dft", "energy_above_hull_meV_per_atom": 57, "magnetic_order": "ferromagnetic", "kind_of_order_is_decided_in_this_method": false}, "notes_on_the_results": {"notes": ["By Löwdin's projections, Co's d orbitals hold 7.77 electrons, and dxy + dx²−y² − (dxz + dyz)/2 − dz² is +0.06, with z along the axis of Vzz. These counts move charge from anions to cations, so they compare only between sites with like neighbours, and to about 0.03 electron. A positive imbalance makes Vzz more positive, but uneven p orbitals, which aren't counted, often outweigh it.", "At Hf1, Hf2 and S, a coarser mesh of k-points may change the gradient by up to a quarter, or by 0.04 × 10²¹ V/m² where it is small.", "The remaining notes are on the crystal's structure and ground state.", "The magnetic order is undecided, since the lowest states are too close to rank with confidence."]}, "run_times": {"this_property": ["r²SCAN single point with electric field gradients, 2 runs (10 atoms, spin-polarised): 65 s (10×10×10 k-mesh) and 2.5 min (13×13×13 k-mesh) on 16 vCPUs (AMD EPYC).", "r²SCAN single point (10 atoms, 8×8×8 k-mesh, spin-polarised): 39 s on 16 vCPUs (AMD EPYC).", "Together these used 68 vCPU-minutes."]}}